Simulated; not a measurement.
{"formula": "TmAgSi", "space_group": "P-62m", "property": "Seebeck coefficient against doping and temperature", "of": {"carriers": "electrons"}, "method": {"name": "Boltzmann equation at a constant relaxation time, on HSE06's bands without spin–orbit coupling, as our own script fitted them to its levels and r²SCAN's", "program": "Our DFT code and BoltzTraP2 26.3.1", "known_error": "In our tests on five undoped semimetals at 300 K, it had the wrong sign in two, and missed the measured coefficients by 8 to 79 μV/K, while it gave another, Fe₂VAl, a false gap of about 1 eV. In later tests with our DFT code on ScAs and WSi₂, whose bands overlap by over 1 eV, it had the right signs, and missed their small coefficients by up to 7 μV/K. Our only test on a doped crystal whose bands overlap by over 0.1 eV in r²SCAN was Cu₃SbSe₄, which is really a semiconductor, and there it missed measured coefficients by up to 370 μV/K. Those tests were with spin–orbit coupling."}, "notes": ["BoltzTraP2 interpolated the bands from 506 k-points that symmetry leaves distinct, and misses further points near the edges by about 3 meV.", "Each mass is that of one parabolic band with as many electrons and the same conductivity or Seebeck coefficient. Those are of the electrons alone, and count the undoped crystal's own among them.", "The values without an axis are for grains of all orientations side by side.", "While one sign of carrier conducts, the coefficient depends on how the relaxation time changes with energy, and not on its length. The second set of values has scattering in proportion to the density of states, which in doped crystals missed measurements by more, nearly always falling short, and sometimes had the wrong sign. Among undoped semimetals it had the measured sign in CoSi, NbP, NbAs, TaAs and ScAs, but on r²SCAN's bands not in Fe₂VAl.", "Doping only moves the Fermi level in the static crystal's bands, which is crude at 10²¹ per cm³. Phonon drag and polarons are left out, and whether the crystal can be so doped or so heated isn't calculated.", "The remaining notes are on the crystal's structure and ground state.", "Tm is calculated as trivalent, with its 4f electrons held in the core, so their moment and levels are left out. Its PAW file is pslibrary's, regenerated with an added f projector that was set by agreement with VASP."], "caution": "Some of these results are doubtful; see the notes after them.", "values": {"net_doping_per_cm3": [1e+18, 1e+19, 1e+20, 1e+21], "seebeck_coefficient_microvolt_per_K": {"300 K": [-15, -15, -17, -14], "600 K": [-17, -18, -22, -30], "900 K": [-12, -13, -18, -39]}, "seebeck_coefficient_with_scattering_by_density_of_states_microvolt_per_K": {"300 K": [-21, -22, -24, -6], "600 K": [-30, -30, -34, -19], "900 K": [-27, -27, -31, -26]}, "seebeck_coefficient_by_axis_microvolt_per_K": {"a": {"300 K": [-3, -3, -6, -12], "600 K": [0, 0, -7, -31], "900 K": [9, 8, 1, -40]}, "c": {"300 K": [-23, -23, -23, -16], "600 K": [-28, -29, -32, -29], "900 K": [-26, -26, -30, -38]}}, "conductivity_over_relaxation_time_1e18_per_ohm_m_s": {"300 K": [42, 42, 43, 70], "600 K": [45, 45, 46, 69], "900 K": [50, 50, 51, 70]}, "conductivity_over_relaxation_time_by_axis_1e18_per_ohm_m_s": {"a": {"300 K": [24, 24, 24, 38], "600 K": [26, 26, 26, 37], "900 K": [30, 30, 30, 38]}, "c": {"300 K": [77, 78, 82, 140], "600 K": [83, 83, 86, 130], "900 K": [91, 91, 94, 130]}}, "undoped_seebeck_coefficient_microvolt_per_K": {"300 K": -15, "600 K": -17, "900 K": -12}, "undoped_seebeck_coefficient_with_scattering_by_density_of_states_microvolt_per_K": {"300 K": -21, "600 K": -30, "900 K": -27}, "undoped_seebeck_coefficient_by_axis_microvolt_per_K": {"a": {"300 K": -3, "600 K": 1, "900 K": 9}, "c": {"300 K": -23, "600 K": -28, "900 K": -26}}, "undoped_conductivity_over_relaxation_time_1e18_per_ohm_m_s": {"300 K": 42, "600 K": 45, "900 K": 50}, "undoped_conductivity_over_relaxation_time_by_axis_1e18_per_ohm_m_s": {"a": {"300 K": 24, "600 K": 26, "900 K": 30}, "c": {"300 K": 77, "600 K": 83, "900 K": 91}}, "undoped_carriers_of_each_sign_per_cm3": {"300 K": 2.3e+20, "600 K": 2.8e+20, "900 K": 3.5e+20}, "fermi_level_above_the_conduction_band_bottom_eV": {"300 K": [0.14, 0.14, 0.16, 0.35], "600 K": [0.14, 0.14, 0.16, 0.34], "900 K": [0.15, 0.15, 0.16, 0.34]}, "conductivity_mass_in_electron_masses": {"300 K": [0.24, 0.24, 0.26, 0.4], "600 K": [0.28, 0.28, 0.29, 0.42], "900 K": [0.32, 0.32, 0.33, 0.45]}, "seebeck_mass_in_electron_masses": {"300 K": [0.74, 0.74, 0.74, 0.52], "600 K": [0.75, 0.75, 0.75, 0.62], "900 K": [0.73, 0.73, 0.73, 0.64]}, "highest_power_factor_over_relaxation_time_1e10_W_per_m_K2_s": {"300 K": 2.5, "600 K": 6.5, "900 K": 10}, "doping_at_that_power_factor_per_cm3": {"300 K": 7e+20, "600 K": 8e+20, "900 K": 1e+21}, "seebeck_coefficient_at_that_power_factor_microvolt_per_K": {"300 K": -20, "600 K": -32, "900 K": -39}, "overlap_of_these_bands_eV": 0.3}, "structure": {"cell": {"a": 6.951, "c": 4.129}, "sites": [["Tm", "3f", 0.4182, 0, 0], ["Ag", "3g", 0.7485, 0, 0.5], ["Si", "1a", 0, 0, 0], ["Si", "2d", "1/3", "2/3", 0.5]], "relaxed_in": "r²SCAN", "starting_structure": "a calculated one from the Materials Project"}, "ground_state": {"method": "r²SCAN", "program": "our DFT code", "energy_above_hull_meV_per_atom": 0, "magnetic_order_without_4f_moments": "none"}, "notes_on_the_results": {"notes": ["The bands are r²SCAN's, corrected by a fit to HSE06's own levels at 57 k-points. Near the edges the fit misses a point that is left out of it by about 8 meV, on average.", "The bands have an overlap of 0.30 eV, against an overlap of 0.30 eV in r²SCAN. A narrow gap or an overlap can change much with the method, and these results with it. The 4f electrons of Tm are held in the core. That leaves out their moments, which would scatter the carriers, and their levels, which may lie in the gap and trap them.", "Within 0.3 eV of their bottom, the conduction bands have minima at a point near k = (0.25, 0.12, 0) (6 valleys). Here k is in the reciprocal axes of the conventional cell. Valleys with a barrier of under 15 meV between them count as one.", "These bands leave out spin–orbit coupling, which our DFT code can't give with the PAW files that we made to hold 4f in the core. It would change the coefficient wherever it splits or moves a band's edge. In VASP's r²SCAN, the bands have an overlap of 0.32 eV with it, and an overlap of 0.31 eV without.", "If the real crystal has a gap, even HSE06 may leave it too narrow or closed, since the structure was relaxed without one, which can move the bonds that set it.", "The undoped crystal's own electrons and holes change the coefficient by 10 μV/K or more up to 10²⁰ per cm³ at 300 K, up to 10²⁰ at 600 K and up to 10²¹ at 900 K, and the second set's often at heavier doping and lower temperature too. Those values hang on the overlap, and on giving electrons and holes the same relaxation time.", "The undoped values hang on the overlap, and the coefficient above all on the assumption that electrons and holes have the same relaxation time.", "The highest power factor is sought among the dopings of 10¹⁷ to 10²¹ per cm³ that give the coefficient the carriers' own sign, and leave the Fermi level within 0.5 eV of the overlap. At 900 K it is still rising at one of those limits. At 300, 600 and 900 K its coefficient is under 100 μV/K in size, so the carriers' own conduction of heat would leave a poor thermoelectric.", "The remaining notes are on the crystal's structure and ground state.", "Learned potentials relaxed some other structures of this formula and put them higher, and DFT didn't calculate them, so one may still be lower."]}, "run_times": {"this_property": ["Our DFT code, r²SCAN single point with band energies, 5 runs (9 atoms, 360 k-points): from 17 s (bands at 9 k-points) to 30 s (bands at 1 k-point) on 4 vCPUs, summing to 2.0 min.", "Our DFT code, r²SCAN single point with band energies, 2 runs (9 atoms, 360 k-points): 11 s (bands at 249 k-points) and 34 s (bands at 191 k-points) on 16 vCPUs (AMD EPYC).", "Gaussian-process model of a hybrid's correction to the bands, 3 runs: 3 s each on 4 vCPUs (AMD EPYC), summing to 9 s.", "Our DFT code, HSE06 single point with band energies, 2 runs (9 atoms, 45 k-points, light settings): 2.8 min (bands at 28 k-points) and 3.4 min (bands at 20 k-points) on 16 vCPUs.", "BoltzTraP2, band interpolation and Boltzmann transport (9 atoms, 9 bands, 506 irreducible k-points): 30 s on 4 vCPUs (AMD EPYC).", "BoltzTraP2, band interpolation and search for valleys (9 atoms, 9 bands, 506 irreducible k-points): 25 s on 4 vCPUs (AMD EPYC).", "Together these used 2.0 vCPU-hours."]}}